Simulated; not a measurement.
{"formula": "Cd4SeS3", "space_group": "R3m", "property": "Pockels effect", "method": {"name": "r²SCAN perturbation theory for χ⁽²⁾, the Raman tensors and the Born charges, and r²SCAN+rVV10 finite displacements for the vibrations at Γ, in a clamped cell at 0 K and at low optical frequency", "program": "The DFT code, with our own scripts for combining those by Veithen, Gonze and Ghosez's formula", "known_error": "In our tests on three crystals whose gaps in r²SCAN are under 1.5 eV, CdSe's r was 0.9 times the measured one, GaAs's 1.4 times, and CuCl's had the wrong sign."}, "notes": ["r is in Voigt's notation, with x along a and z along c. Symmetry gives the entries that aren't listed, and all change sign in the inverted crystal.", "Each largest value is over all polarisations of the light and directions of the field. The field's sense, which isn't given, is the one that makes r positive, and its parts' signs follow that.", "A field E changes the refractive index n by −n³rE/2.", "The remaining notes are on the crystal's structure and ground state.", "The gap in r²SCAN+rVV10 is typically 20 to 30% too narrow, by our tests."], "caution": "The crystal's structure or ground state is in some doubt; see the notes after the results.", "values": {"largest_r_pm_per_V": 3.9, "largest_n3r_pm_per_V": 53.5, "largest_n3r_over_the_permittivity_along_the_field_pm_per_V": 5.84, "of_the_largest_r": {"light_polarised": "along c", "field": "along c", "electrons_part_pm_per_V": 2.73, "ions_part_pm_per_V": 1.16, "clamped_permittivity_along_the_field": 9.16, "vibrations_that_give_most": [{"frequency_cm-1": 190, "part_pm_per_V": 0.64, "kinetic_energy": "62% on Se and 32% on Cd"}, {"frequency_cm-1": 253, "part_pm_per_V": 0.56, "kinetic_energy": "76% on S and 16% on Cd"}]}, "r_pm_per_V": {"r33": -3.9, "r22": -2.67, "r13": 1.71, "r51": 1.7}, "electrons_parts_pm_per_V": {"r33": -2.73, "r22": -1.79, "r13": 1.09, "r51": 1.1}, "ions_parts_pm_per_V": {"r33": -1.16, "r22": -0.88, "r13": 0.62, "r51": 0.6}, "refractive_indices_for_light_polarised": {"across c": 2.403, "along c": 2.394}}, "measured": ["Measured on CdSe0.25S0.75 (alloy, P63mc): refractive index 2.32 (film, transmission)."], "structure": {"cell": {"a": 4.179, "c": 40.993}, "sites": [["Cd", "3a", 0, 0, 0], ["Cd", "3a", 0, 0, 0.2447], ["Cd", "3a", 0, 0, 0.4964], ["Cd", "3a", 0, 0, 0.7481], ["Se", "3a", 0, 0, 0.3091], ["S", "3a", 0, 0, 0.0617], ["S", "3a", 0, 0, 0.5582], ["S", "3a", 0, 0, 0.8099]], "relaxed_in": "r²SCAN+rVV10", "starting_structure": "a calculated one from the Alexandria database"}, "ground_state": {"method": "r²SCAN+rVV10", "program": "dft", "energy_above_hull_meV_per_atom": 7, "magnetic_order": "none"}, "notes_on_the_results": {"notes": ["The electrons' response keeps r²SCAN's own gap, which is about 1.2 eV on its k-mesh, though a mesh can miss the band edges. The cell is clamped, as above its acoustic resonances, so the part that a piezoelectric strain adds is left out.", "The product n³r is largest for about the same light and field as r.", "The ratio of n³r to the clamped permittivity along the field is largest for about the same light and field as r.", "The remaining notes are on the crystal's structure and ground state.", "Another structure of this formula, one from Alexandria in space group Pmn2_1, lies 5 meV per atom below the crystal."]}, "run_times": {"this_property": ["r²SCAN DFPT Raman tensors and χ⁽²⁾ with their ground state (8 atoms, 64 k-points, 432-point k-mesh for the density and further k-points of its own for the field's response): 6.0 min on 16 vCPUs (AMD EPYC).", "r²SCAN+rVV10 finite-difference Γ-point phonons with their ground state (8 atoms, 128 k-points): 47 s on 16 vCPUs (AMD EPYC).", "r²SCAN DFPT permittivity and Born charges with their ground state (8 atoms, 128 k-points, 432-point k-mesh for the density and further k-points of its own for the field's response): 58 s on 16 vCPUs (AMD EPYC).", "Together these used 2.1 vCPU-hours."]}}